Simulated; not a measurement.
{"formula": "C8H7KO2S", "space_group": "P2_1/c", "property": "point defect", "of": {"defect": "O vacancy", "site_is_one_of": [["O", "4e", 0.1034, 0.0613, 0.6615], ["O", "4e", 0.2465, 0.0426, 0.3929]]}, "method": {"name": "DD-RSH-CAM supercell at one k-point, with the atoms held where r²SCAN+rVV10 left them after a search in PBEsol, and corrected for its size", "program": "VASP 6.6.1, with our DFT code for the band gap and the permittivities, and pydefect 0.10.1 for the correction", "known_error": "Seven anion vacancies' levels were 0.2 eV from measured ones on average."}, "notes": ["Charges from +2 to −2 were calculated, in a supercell of 152 atoms whose images lie 10.7 Å apart. There, at one mean-value k-point, away from Γ, VASP relaxed eleven defect structures with PBEsol, and then, with r²SCAN+rVV10, the best at each charge that the defect held. A relaxation stops, often at its first step in the second functional, once it is predicted to gain under 4 meV more in the first or 8 meV in the second, and that gain is counted. One that runs out of steps may have up to 50 meV left. The size correction (after Kumagai and Oba) uses a static permittivity of 3.7 to 4.2 by axis.", "Only the nearest neighbours are listed, so longer bonds may be left out.", "The remaining notes are on the crystal's structure and ground state.", "The gap in r²SCAN+rVV10 is typically 20 to 30% too narrow, by our tests."], "caution": "Some of these results are doubtful; see the notes after them.", "values": {"host_band_gap_eV": 6.05, "stable_charges": [2, 1, 0, -1], "transition_levels": [{"charges": "+2/+1", "above_valence_band_eV": 1.25, "below_conduction_band_eV": 4.8}, {"charges": "+1/0", "above_valence_band_eV": 2.88, "below_conduction_band_eV": 3.17}, {"charges": "0/-1", "above_valence_band_eV": 4.69, "below_conduction_band_eV": 1.36}]}, "structure": {"cell": {"a": 14.976, "b": 6.944, "c": 8.187, "beta": 99.66}, "sites": [["K", "4e", 0.0609, 0.1117, 0.3023], ["H", "4e", 0.2411, 0.1126, 0.1519], ["H", "4e", 0.2604, 0.6414, 0.42], ["H", "4e", 0.3334, 0.5395, 0.7331], ["H", "4e", 0.3361, 0.2119, 0.2863], ["H", "4e", 0.4288, 0.6117, 0.4808], ["H", "4e", 0.4285, 0.0721, 0.4807], ["H", "4e", 0.5116, 0.504, 0.2582], ["C", "4e", 0.1495, 0.5791, 0.1306], ["C", "4e", 0.2508, 0.5606, 0.1667], ["C", "4e", 0.2933, 0.0852, 0.2587], ["C", "4e", 0.2983, 0.5967, 0.3246], ["C", "4e", 0.2979, 0.0017, 0.5421], ["C", "4e", 0.3923, 0.5782, 0.3583], ["C", "4e", 0.3918, 0.0221, 0.5756], ["C", "4e", 0.4385, 0.5195, 0.2335], ["O", "4e", 0.1034, 0.0613, 0.6615], ["O", "4e", 0.2465, 0.0426, 0.3929], ["S", "4e", 0.1057, 0.7093, 0.5422]], "relaxed_in": "r²SCAN+rVV10", "starting_structure": "a measured one from the Crystallography Open Database"}, "ground_state": {"method": "r²SCAN+rVV10", "program": "our DFT code", "energy_above_hull_meV_per_atom": 198, "magnetic_order": "none"}, "notes_on_the_results": {"notes": ["VASP then ran DD-RSH-CAM on five of the defect's structures and on the perfect cell, with the atoms held. Those are the states that were stable in r²SCAN or might become so, and the hybrid hasn't tested any other charge. The valence-band top is the perfect cell's highest level, moved by r²SCAN's step from its k-point to the true top, and the gap of 6.1 eV is DD-RSH-CAM's by our DFT code. DD-RSH-CAM's share of exact exchange falls from 100% at short range to 35% at long range, which is the inverse of the crystal's electronic permittivity, and is half way between at 0.4 Å.", "As the Fermi level rises through the gap, the defect's charge goes from +2 to +1, then 0, then −1. (+2/+1) lies 1.25 eV above the valence-band top and 4.80 eV below the conduction-band bottom. (+1/0) lies 2.88 eV above the valence-band top and 3.17 eV below the conduction-band bottom. (0/−1) lies 4.69 eV above the valence-band top and 1.36 eV below the conduction-band bottom.", "Counting from the valence-band top, the study from r²SCAN+rVV10's energies, in HSE06's gap of 4.3 eV, has (+2/+1) at 0.33 eV; (+1/0) at 1.69 eV; (0/−1) at 3.40 eV. That puts (+2/+1) 3.98 eV, (+1/0) 2.62 eV and (0/−1) 0.91 eV below HSE06's conduction-band bottom.", "At a charge of 0, its nearest C (at first 1.24 Å away) moves about 0.05 Å inwards. At a charge of −1, with one unpaired electron and 69% of the atoms' spin on one C, its nearest C (at first 1.24 Å away) moves about 0.2 Å inwards. At a charge of +1, with one unpaired electron and 43% of the atoms' spin on one C and one S, one O atom nearby moves 1.9 Å towards the site, and then has 1 C at 1.24 Å, and one C and one S have formed a bond of 1.78 Å. At a charge of +2, one O atom nearby moves 1.9 Å towards the site, and then has 1 C at 1.22 Å, and one C and one S have formed a bond of 1.82 Å.", "At a charge of +1, DD-RSH-CAM leaves a force of 2.1 eV/Å, net of any in the perfect cell, on an atom, so that state might gain up to some tenths of an eV by relaxing.", "It didn't settle on every site, so a lower one may have been missed.", "In the study in r²SCAN, the last hole at a charge of +2 is bound hardly more deeply, if at all, than one that traps itself in the perfect crystal, which gains 0.34 eV with its self-interaction avoided. So it may belong or pass to the host, and that charge may not be stable. In our tests on nine oxides of Zn, Cd or main-group metals, DD-RSH-CAM's gap was always wider than the measured one, by 0.7 eV on average. So this gap may be too wide, and levels may lie nearer one edge or both than is given.", "The remaining notes are on the crystal's structure and ground state.", "Its volume ends 6% smaller than in the measured structure from which it began. The calculation leaves out thermal and zero-point expansion."]}, "run_times": {"this_property": ["Our DFT code, r²SCAN DFPT permittivity and Born charges with their ground state (76 atoms, 12 k-points, further k-points of its own for the field's response): 49 s on 16 vCPUs (Intel Xeon).", "Our DFT code, RPA@r²SCAN dielectric matrix at one q-point with its ground state (76 atoms, 2 k-points, 3,501 empty bands, 100 eV screening cutoff): 5.7 min on 16 vCPUs (Intel Xeon).", "Our DFT code, DD-RSH-CAM single point (76 atoms, 9 k-points): 3.0 min on 32 vCPUs (Intel Xeon).", "Our DFT code, DD-RSH-CAM's screened stand-in single point with band energies (76 atoms, 9 k-points, bands at 4 k-points): 7.5 min on 32 vCPUs (Intel Xeon).", "Our DFT code, r²SCAN single point, 2 runs (76 atoms): 9 s (12 k-points) and 20 s (48 k-points) on 16 vCPUs (AMD EPYC).", "Our DFT code, r²SCAN single point with band energies, 4 runs (76 atoms): from 10 s (24 k-points, bands at 4 k-points) to 27 s (12 k-points, bands at 44 k-points) on 16 vCPUs, summing to 70 s.", "Our DFT code, HSE06 single point with band energies (76 atoms, 9 k-points, bands at 4 k-points): 2.1 min on 32 vCPUs (AMD EPYC).", "Our DFT code, r²SCAN DFPT Γ-point phonons, permittivity and Born charges with their ground state (76 atoms, 12 k-points, further k-points of its own for the field's response): 3.1 min on 16 vCPUs (AMD EPYC).", "pydefect, finite-size charge corrections, 17 runs: 2 to 4 s each on 4 vCPUs, summing to 42 s.", "Its runs, timed or not, include those on the perfect crystal, and the semilocal search for the defect's structures."]}}